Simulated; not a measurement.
{"material": "Zn on AlN(000-1)", "family": "contacts to nitride semiconductors", "design": {"semiconductor": "AlN", "face": "(000-1)", "contact": "Zn"}, "name": "Zn on AlN(000-1)", "semiconductor": "AlN", "semiconductor_face": "(000-1)", "contact": "Zn", "contact_structure": "hcp", "contact_space_group": "P6_3/mmc", "spin": "none, so any magnetic order is left out", "terminating_element": null, "segregated_element": null, "method": "Periodic cells of alternating semiconductor and contact, each with two interfaces and its own orientation of the contact, which takes the strain. The learned potential PET-MAD chose each cell's endings and arrangement. Our DFT code then relaxed all but the semiconductor's middle in r²SCAN (PAW, 480 eV). A barrier joins r²SCAN's Fermi level to the bulk's HSE06 band edges through the electrostatic potential in that middle, with spin–orbit coupling in the valence edge. It is the named face's, and the interface energy is the mean of that face's and the opposite one's. The interface energy is against the bulk semiconductor and the strained contact, whose strain energy is the learned potential's, at the chemical potentials given, which are in the middle of any range that is left free, and against the pure element for any added atoms. That with no reservoir has each cell at the potentials that favour it least, of those that the two crystals allow. A relaxation has settled once its forces are under 0.12 eV/Å and the next step promises under 0.03 eV, or once they are under 0.35 eV/Å and two steps have gained under 0.03 eV.", "check_against_measurements": {"summary": "This method failed its comparison with measurements on such contacts. Against published electron barriers of 13 contacts on GaN and AlN, it was 1.16 eV off (root mean square), though studies of n-type and p-type layers differ by more than that among themselves. Within one study, the difference between two contacts was 1.00 eV off, which is worse than the 0.42 eV of predicting none. AlGaN₂, BN, most compounds and interface energies are unchecked. That comparison came before the search was made to favour stoichiometric faces, and a rerun of most of its cases was still worse than predicting none. The calculated gaps of GaN and AlN are 3.15 and 5.61 eV, against a measured 3.43 (Liu et al., MRS Proceedings) and 6.02 (Physical Review B 82, 075208, 2010). So these values are this method's, and aren't known to be a real contact's.", "properties": {}}, "notes": ["on this polar face the barrier is rough, as the potential's slope in the semiconductor's middle is followed in a straight line to the face", "every interface is clean and at 0 K; the search lets the outer 3 to 4 Å of each crystal mix, which for a reactive metal can take up most or all of the contact, as that may be only 11 Å thick", "the search is short and can miss the lowest arrangement, and the barriers have no image lowering or band bending", "the k-mesh is shifted to leave out the zone's centre, so states at a band's very edge aren't sampled; a negative barrier means that the Fermi level lies in the band, and its size is rough", "VASP supplied the band edges' small steps from the k-mesh to the true extrema, and the spin–orbit shift", "in choosing the cells, any more or less N than a stoichiometric face has was priced at whichever end of the semiconductor's range of chemical potentials favours it least", "the search could add or remove outer atoms, so the element that meets the contact needn't be the one that usually ends this face"], "caution": "Some of these results are doubtful; see the notes after them.", "electron_barrier_eV": 3.06, "hole_barrier_eV": 2.55, "hse06_band_gap_eV": 5.61, "interface_energy_J_per_m2": 1.67, "interface_energy_with_no_reservoir_J_per_m2": 1.67, "values_are": "means over the cells", "cells_without_a_result": 0, "barrier_standard_error_eV": 0.16, "barrier_standard_error_is": "from the 0.27 eV by which such a contact's cells usually scatter", "chemical_potentials_against_the_elements_eV": {"Al": -1.63, "N": -1.63, "Zn": 0.0}, "cells": [{"contact_face": "(0001)", "contact_strains_percent": [4.2, 4.2], "area_angstrom2": 58.5, "formula": "Al63N63Zn51", "electron_barrier_eV": 3.31, "hole_barrier_eV": 2.3, "interface_energy_J_per_m2": 1.59, "rough_electron_barrier_at_the_opposite_face_eV": 2.29, "k_mesh": [4, 4, 1], "largest_force_eV_per_angstrom": 0.07, "relaxation_settled": true, "thickest_mixed_layer_angstrom": 0.0, "contact_atoms": 51, "contact_atoms_over_3.6_angstrom_from_the_semiconductors": 35, "structure_from_the_learned_potential": {"lattice_angstrom": [[6.212, 5.38, 0.0], [-7.765, 2.69, 0.0], [-2.759, 1.412, 35.473]], "species": ["Zn", "Zn", "Zn", "Zn", "Zn", "Zn", "Zn", "Zn", "Zn", "Zn", "Zn", "Zn", "Zn", "Zn", "Zn", "Zn", "Zn", "Zn", "Al", "Al", "Al", "Al", "Al", "Al", "Al", "N", "N", "N", "N", "N", "N", "N", "Al", "Al", "Al", "Al", "Al", "Al", "Al", "N", "N", "N", "N", "N", "N", "N", "Al", "Al", "Al", "Al", "Al", "Al", "Al", "N", "N", "N", "N", "N", "N", "N", "Al", "Al", "Al", "Al", "Al", "Al", "Al", "N", "N", "N", "N", "N", "N", "N", "Al", "Al", "Al", "Al", "Al", "Al", "Al", "N", "N", "N", "N", "N", "N", "N", "Al", "Al", "Al", "Al", "Al", "Al", "Al", "N", "N", "N", "N", "N", "N", "N", "Al", "Al", "Al", "Al", "Al", "Al", "Al", "N", "N", "N", "N", "N", "N", "N", "Al", "Al", "Al", "Al", "Al", "Al", "Al", "N", "N", "N", "N", "N", "N", "N", "Al", "Al", "Al", "Al", "Al", "Al", "Al", "N", "N", "N", "N", "N", "N", "N", "Zn", "Zn", "Zn", "Zn", "Zn", "Zn", "Zn", "Zn", "Zn", "Zn", "Zn", "Zn", "Zn", "Zn", "Zn", "Zn", "Zn", "Zn", "Zn", "Zn", "Zn", "Zn", "Zn", "Zn", "Zn", "Zn", "Zn", "Zn", "Zn", "Zn", "Zn", "Zn", "Zn"], "cartesian_positions_angstrom": [[-1.537, 1.398, -14.976], [0.472, 3.351, -14.976], [-6.618, 3.344, -14.978], [-4.602, 5.098, -14.969], [-2.528, 6.842, -14.962], [-2.062, 4.201, -14.969], [-4.035, 2.378, -14.928], [2.573, 5.031, -14.924], [0.041, 6.063, -14.936], [-0.352, 0.286, -12.851], [-1.098, 2.889, -12.86], [1.54, 2.228, -12.857], [3.178, 6.549, -12.708], [-1.514, 5.547, -12.699], [1.027, 4.77, -12.709], [3.791, 3.954, -12.698], [-3.706, 3.969, -12.7], [-5.65, 2.16, -12.726], [1.54, 2.703, -10.254], [-7.746, 2.694, -10.253], [0.01, 5.378, -10.248], [-1.558, 2.669, -10.256], [3.102, 5.383, -10.247], [-3.104, 5.381, -10.242], [-4.66, 2.683, -10.248], [-3.104, 3.585, -9.674], [3.104, 3.585, -9.672], [-1.549, 6.278, -9.672], [-1.547, 0.885, -9.656], [-0.013, 3.584, -9.656], [-6.204, 3.595, -9.657], [1.554, 6.275, -9.644], [3.103, 3.587, -7.739], [-3.106, 3.584, -7.74], [-1.551, 0.893, -7.738], [-0.004, 3.586, -7.737], [-1.55, 6.278, -7.739], [-6.209, 3.589, -7.738], [1.553, 6.276, -7.729], [-3.105, 5.379, -7.187], [-1.556, 2.687, -7.179], [-7.761, 2.689, -7.179], [-4.657, 2.691, -7.177], [1.552, 2.692, -7.179], [-0.002, 5.38, -7.177], [3.108, 5.377, -7.177], [-4.658, 2.69, -5.259], [-3.105, 5.38, -5.263], [-1.552, 2.689, -5.26], [0.001, 5.379, -5.259], [0.002, -0.002, -5.26], [1.553, 2.69, -5.26], [3.107, 5.378, -5.259], [-6.212, 3.586, -4.69], [3.106, 3.585, -4.69], [-3.106, 3.586, -4.69], [-1.553, 6.274, -4.69], [-1.552, 0.896, -4.69], [-0.001, 3.586, -4.689], [1.553, 6.276, -4.69], [-6.212, 3.586, -2.781], [3.106, 3.586, -2.781], [-3.106, 3.586, -2.781], [-1.553, 6.276, -2.781], [-1.553, 0.897, -2.781], [0.0, 3.586, -2.781], [1.553, 6.276, -2.781], [-4.659, 2.69, -2.193], [-3.106, 5.38, -2.193], [-1.553, 2.69, -2.193], [0.0, 5.38, -2.193], [0.0, 0.0, -2.193], [1.553, 2.69, -2.193], [3.106, 5.38, -2.193], [-4.659, 2.69, -0.294], [-3.106, 5.38, -0.294], [-1.553, 2.69, -0.294], [0.0, 5.38, -0.294], [0.0, 0.0, -0.294], [1.553, 2.69, -0.294], [3.106, 5.38, -0.294], [-6.212, 3.586, 0.294], [3.106, 3.586, 0.294], [-3.106, 3.586, 0.294], [-1.553, 6.276, 0.294], [-1.553, 0.897, 0.294], [0.0, 3.586, 0.294], [1.553, 6.276, 0.294], [-6.212, 3.586, 2.193], [3.106, 3.586, 2.193], [-3.106, 3.586, 2.193], [-1.553, 6.276, 2.193], [-1.553, 0.897, 2.193], [0.0, 3.586, 2.193], [1.553, 6.276, 2.193], [-4.659, 2.69, 2.781], [-3.106, 5.38, 2.781], [-1.553, 2.69, 2.781], [0.0, 5.38, 2.781], [0.0, 0.0, 2.781], [1.553, 2.69, 2.781], [3.106, 5.38, 2.781], [-4.658, 2.689, 4.678], [-3.104, 5.378, 4.677], [-1.553, 2.69, 4.678], [0.002, 5.381, 4.678], [-0.0, 0.0, 4.678], [1.554, 2.689, 4.681], [3.108, 5.38, 4.678], [-6.212, 3.582, 5.274], [3.109, 3.586, 5.273], [-3.107, 3.586, 5.276], [-1.553, 6.276, 5.272], [-1.553, 0.898, 5.276], [-0.002, 3.587, 5.272], [1.556, 6.276, 5.276], [-0.003, 3.589, 7.166], [3.112, 3.586, 7.168], [-6.214, 3.58, 7.169], [-1.552, 6.276, 7.166], [-1.556, 0.897, 7.172], [-3.106, 3.586, 7.172], [1.557, 6.279, 7.172], [1.553, 2.688, 7.747], [-1.554, 2.69, 7.775], [3.105, 5.376, 7.777], [-4.658, 2.692, 7.779], [0.002, 5.384, 7.766], [-1.56, 8.066, 7.772], [-3.098, 5.377, 7.774], [1.554, 2.685, 9.621], [-1.554, 2.694, 9.667], [3.108, 5.37, 9.67], [-4.661, 2.696, 9.674], [0.01, 5.39, 9.653], [-1.569, 8.061, 9.663], [-3.087, 5.374, 9.667], [3.108, 3.564, 10.224], [-6.233, 3.589, 10.22], [0.013, 3.593, 10.214], [1.563, 6.28, 10.249], [-1.564, 0.903, 10.255], [-3.108, 3.586, 10.266], [-1.538, 6.273, 10.265], [3.078, 3.285, 12.135], [-6.453, 3.706, 12.136], [0.168, 3.634, 12.134], [1.617, 6.323, 12.192], [-1.661, 0.973, 12.204], [-3.108, 3.59, 12.228], [-1.395, 6.252, 12.226], [-3.04, 5.41, 14.018], [-0.29, 0.016, 14.003], [1.482, 2.629, 14.036], [0.325, 5.353, 14.051], [3.269, 4.759, 14.085], [-3.183, 1.845, 14.106], [-5.534, 2.606, 14.129], [-1.278, 3.4, 14.122], [-2.166, 4.692, 16.263], [3.008, 2.901, 16.129], [-4.198, 2.981, 16.253], [0.391, 3.799, 16.17], [0.909, 1.1, 16.134], [-0.21, 6.541, 16.224], [-1.654, 1.922, 16.198], [4.992, 4.642, 16.217], [2.348, 5.696, 16.234], [-1.702, 6.223, 18.363], [3.485, 4.4, 18.34], [-3.78, 4.399, 18.371], [0.899, 5.3, 18.367], [1.432, 2.601, 18.331], [-5.838, 2.594, 18.361], [-1.157, 3.526, 18.36], [-0.62, 0.842, 18.351], [-3.21, 1.705, 18.385]]}, "structure_relaxed_in_r2scan": {"lattice_angstrom": [[6.212, 5.38, 0.0], [-7.765, 2.69, 0.0], [-2.787, 1.483, 35.391]], "species": ["Zn", "Zn", "Zn", "Zn", "Zn", "Zn", "Zn", "Zn", "Zn", "Zn", "Zn", "Zn", "Zn", "Zn", "Zn", "Zn", "Zn", "Zn", "Al", "Al", "Al", "Al", "Al", "Al", "Al", "N", "N", "N", "N", "N", "N", "N", "Al", "Al", "Al", "Al", "Al", "Al", "Al", "N", "N", "N", "N", "N", "N", "N", "Al", "Al", "Al", "Al", "Al", "Al", "Al", "N", "N", "N", "N", "N", "N", "N", "Al", "Al", "Al", "Al", "Al", "Al", "Al", "N", "N", "N", "N", "N", "N", "N", "Al", "Al", "Al", "Al", "Al", "Al", "Al", "N", "N", "N", "N", "N", "N", "N", "Al", "Al", "Al", "Al", "Al", "Al", "Al", "N", "N", "N", "N", "N", "N", "N", "Al", "Al", "Al", "Al", "Al", "Al", "Al", "N", "N", "N", "N", "N", "N", "N", "Al", "Al", "Al", "Al", "Al", "Al", "Al", "N", "N", "N", "N", "N", "N", "N", "Al", "Al", "Al", "Al", "Al", "Al", "Al", "N", "N", "N", "N", "N", "N", "N", "Zn", "Zn", "Zn", "Zn", "Zn", "Zn", "Zn", "Zn", "Zn", "Zn", "Zn", "Zn", "Zn", "Zn", "Zn", "Zn", "Zn", "Zn", "Zn", "Zn", "Zn", "Zn", "Zn", "Zn", "Zn", "Zn", "Zn", "Zn", "Zn", "Zn", "Zn", "Zn", "Zn"], "cartesian_positions_angstrom": [[-1.543, 1.357, -14.942], [0.477, 3.272, -14.944], [-6.646, 3.268, -14.93], [-4.623, 5.041, -14.933], [-2.527, 6.782, -14.95], [-2.094, 4.116, -14.942], [-4.1, 2.284, -14.918], [2.594, 4.958, -14.937], [0.027, 5.955, -14.934], [-0.404, 0.218, -12.8], [-1.052, 2.817, -12.809], [1.574, 2.158, -12.815], [3.172, 6.451, -12.76], [-1.519, 5.504, -12.728], [1.04, 4.73, -12.723], [3.759, 3.842, -12.742], [-3.653, 3.82, -12.752], [-5.67, 2.111, -12.718], [1.539, 2.706, -10.278], [-7.756, 2.706, -10.281], [0.014, 5.38, -10.273], [-1.547, 2.681, -10.275], [3.107, 5.402, -10.271], [-3.099, 5.389, -10.274], [-4.686, 2.689, -10.268], [-3.112, 3.588, -9.687], [3.107, 3.6, -9.68], [-1.544, 6.284, -9.673], [-1.551, 0.901, -9.646], [-0.006, 3.595, -9.647], [-6.214, 3.607, -9.647], [1.554, 6.284, -9.646], [3.105, 3.595, -7.764], [-3.108, 3.59, -7.767], [-1.552, 0.901, -7.751], [-0.001, 3.593, -7.751], [-1.549, 6.283, -7.761], [-6.213, 3.596, -7.752], [1.553, 6.282, -7.747], [-3.106, 5.384, -7.184], [-1.557, 2.697, -7.171], [-7.764, 2.694, -7.168], [-4.658, 2.698, -7.171], [1.555, 2.699, -7.169], [-0.001, 5.386, -7.167], [3.106, 5.382, -7.168], [-4.658, 2.694, -5.268], [-3.106, 5.382, -5.274], [-1.555, 2.694, -5.268], [-0.001, 5.383, -5.266], [0.0, 0.002, -5.267], [1.554, 2.694, -5.267], [3.106, 5.381, -5.267], [-6.212, 3.589, -4.684], [3.108, 3.588, -4.684], [-3.106, 3.591, -4.684], [-1.555, 6.278, -4.684], [-1.553, 0.9, -4.684], [-0.0, 3.589, -4.684], [1.553, 6.279, -4.684], [-6.212, 3.586, -2.781], [3.106, 3.586, -2.781], [-3.106, 3.586, -2.781], [-1.553, 6.276, -2.781], [-1.553, 0.897, -2.781], [0.0, 3.586, -2.781], [1.553, 6.276, -2.781], [-4.659, 2.69, -2.193], [-3.106, 5.38, -2.193], [-1.553, 2.69, -2.193], [0.0, 5.38, -2.193], [0.0, 0.0, -2.193], [1.553, 2.69, -2.193], [3.106, 5.38, -2.193], [-4.659, 2.69, -0.294], [-3.106, 5.38, -0.294], [-1.553, 2.69, -0.294], [0.0, 5.38, -0.294], [0.0, 0.0, -0.294], [1.553, 2.69, -0.294], [3.106, 5.38, -0.294], [-6.212, 3.586, 0.294], [3.106, 3.586, 0.294], [-3.106, 3.586, 0.294], [-1.553, 6.276, 0.294], [-1.553, 0.897, 0.294], [0.0, 3.586, 0.294], [1.553, 6.276, 0.294], [-6.212, 3.586, 2.193], [3.106, 3.586, 2.193], [-3.106, 3.586, 2.193], [-1.553, 6.276, 2.193], [-1.553, 0.897, 2.193], [0.0, 3.586, 2.193], [1.553, 6.276, 2.193], [-4.659, 2.69, 2.781], [-3.106, 5.38, 2.781], [-1.553, 2.69, 2.781], [0.0, 5.38, 2.781], [0.0, 0.0, 2.781], [1.553, 2.69, 2.781], [3.106, 5.38, 2.781], [-4.658, 2.687, 4.685], [-3.104, 5.376, 4.684], [-1.554, 2.688, 4.686], [0.002, 5.378, 4.686], [-0.001, -0.003, 4.686], [1.554, 2.686, 4.689], [3.108, 5.377, 4.686], [-6.212, 3.58, 5.265], [3.11, 3.584, 5.266], [-3.107, 3.584, 5.268], [-1.552, 6.273, 5.264], [-1.553, 0.895, 5.268], [-0.001, 3.585, 5.262], [1.556, 6.274, 5.267], [-0.002, 3.584, 7.167], [3.115, 3.581, 7.173], [-6.215, 3.574, 7.172], [-1.551, 6.271, 7.17], [-1.556, 0.892, 7.176], [-3.107, 3.583, 7.176], [1.561, 6.274, 7.175], [1.555, 2.683, 7.724], [-1.554, 2.687, 7.752], [3.108, 5.37, 7.761], [-4.659, 2.687, 7.762], [0.006, 5.38, 7.744], [-1.56, 8.06, 7.754], [-3.096, 5.373, 7.761], [1.556, 2.68, 9.617], [-1.558, 2.686, 9.663], [3.114, 5.365, 9.678], [-4.664, 2.692, 9.678], [0.016, 5.383, 9.648], [-1.57, 8.057, 9.667], [-3.084, 5.369, 9.678], [3.109, 3.557, 10.201], [-6.236, 3.586, 10.193], [0.012, 3.588, 10.176], [1.567, 6.274, 10.225], [-1.562, 0.9, 10.232], [-3.108, 3.579, 10.245], [-1.527, 6.266, 10.241], [3.07, 3.229, 12.122], [-6.539, 3.752, 12.118], [0.152, 3.588, 12.111], [1.677, 6.307, 12.17], [-1.593, 1.062, 12.207], [-3.134, 3.576, 12.22], [-1.281, 6.229, 12.194], [-2.957, 5.483, 13.939], [-0.238, -0.078, 13.946], [1.489, 2.659, 14.037], [0.46, 5.311, 14.039], [3.307, 4.768, 13.995], [-3.18, 1.823, 14.086], [-5.464, 2.703, 14.038], [-1.321, 3.45, 14.078], [-2.185, 4.718, 16.209], [3.023, 2.881, 16.07], [-4.235, 2.96, 16.211], [0.32, 3.772, 16.134], [0.893, 1.096, 16.077], [-0.217, 6.577, 16.152], [-1.685, 1.92, 16.145], [4.964, 4.657, 16.157], [2.347, 5.624, 16.172], [-1.712, 6.215, 18.304], [3.452, 4.373, 18.28], [-3.813, 4.404, 18.324], [0.876, 5.289, 18.286], [1.386, 2.609, 18.274], [-5.875, 2.61, 18.298], [-1.2, 3.518, 18.315], [-0.667, 0.826, 18.296], [-3.265, 1.7, 18.315]]}}, {"contact_face": "(10-10)", "contact_strains_percent": [2.3, -2.6], "area_angstrom2": 25.1, "formula": "Al27N27Zn23", "electron_barrier_eV": 2.91, "hole_barrier_eV": 2.7, "interface_energy_J_per_m2": 1.71, "rough_electron_barrier_at_the_opposite_face_eV": 2.02, "k_mesh": [6, 6, 1], "largest_force_eV_per_angstrom": 0.05, "relaxation_settled": true, "thickest_mixed_layer_angstrom": 0.0, "contact_atoms": 23, "contact_atoms_over_3.6_angstrom_from_the_semiconductors": 16, "structure_from_the_learned_potential": {"lattice_angstrom": [[4.659, 2.69, 0.0], [-4.659, 2.69, 0.0], [-0.001, -1.8, 35.968]], "species": ["Zn", "Zn", "Zn", "Zn", "Zn", "Zn", "Zn", "Zn", "Al", "Al", "Al", "N", "N", "N", "Al", "Al", "Al", "N", "N", "N", "Al", "Al", "Al", "N", "N", "N", "Al", "Al", "Al", "N", "N", "N", "Al", "Al", "Al", "N", "N", "N", "Al", "Al", "Al", "N", "N", "N", "Al", "Al", "Al", "N", "N", "N", "Al", "Al", "Al", "N", "N", "N", "Al", "Al", "Al", "N", "N", "N", "Zn", "Zn", "Zn", "Zn", "Zn", "Zn", "Zn", "Zn", "Zn", "Zn", "Zn", "Zn", "Zn", "Zn", "Zn"], "cartesian_positions_angstrom": [[1.55, 2.697, -15.017], [-0.794, 1.358, -15.006], [-0.777, 4.027, -15.006], [-3.093, 2.707, -15.009], [-0.002, 0.011, -12.88], [-2.278, 4.061, -12.705], [-0.022, 2.643, -12.708], [-2.377, 1.394, -12.71], [-4.657, 2.688, -10.251], [1.554, 2.689, -10.245], [-1.552, 2.689, -10.244], [-1.551, 0.895, -9.667], [1.554, 0.896, -9.667], [0.001, 3.585, -9.666], [-1.552, 0.897, -7.736], [0.001, 3.587, -7.735], [1.554, 0.897, -7.736], [0.001, 0.0, -7.182], [1.554, 2.689, -7.18], [-1.552, 2.69, -7.18], [-1.552, 2.69, -5.26], [0.0, -0.0, -5.26], [1.554, 2.69, -5.26], [1.553, 0.896, -4.693], [-1.553, 0.896, -4.692], [0.0, 3.585, -4.692], [1.553, 0.897, -2.781], [-1.553, 0.897, -2.781], [0.0, 3.586, -2.781], [-1.553, 2.69, -2.193], [0.0, 0.0, -2.193], [1.553, 2.69, -2.193], [-1.553, 2.69, -0.294], [0.0, 0.0, -0.294], [1.553, 2.69, -0.294], [1.553, 0.897, 0.294], [-1.553, 0.897, 0.294], [0.0, 3.586, 0.294], [1.553, 0.897, 2.193], [-1.553, 0.897, 2.193], [0.0, 3.586, 2.193], [-1.553, 2.69, 2.781], [0.0, 0.0, 2.781], [1.553, 2.69, 2.781], [-1.552, 2.689, 4.677], [0.002, 0.001, 4.677], [1.554, 2.69, 4.677], [1.554, 0.897, 5.279], [-1.552, 0.895, 5.278], [-0.0, 3.586, 5.276], [0.0, 3.587, 7.167], [-1.553, 0.897, 7.17], [1.553, 0.896, 7.169], [0.0, 5.379, 7.777], [-1.552, 2.69, 7.776], [1.552, 2.689, 7.775], [0.003, 5.381, 9.661], [-1.554, 2.689, 9.661], [1.554, 2.688, 9.659], [-3.105, 3.586, 10.25], [-1.553, 0.895, 10.243], [-0.0, 3.586, 10.256], [-3.109, 3.593, 12.188], [3.106, 3.586, 12.173], [0.006, 3.579, 12.181], [2.334, 2.257, 14.219], [-0.019, 0.902, 14.218], [-2.327, 2.233, 14.214], [-0.005, 3.594, 14.54], [1.548, 0.902, 16.466], [3.869, 2.267, 16.56], [-0.794, 2.229, 16.558], [1.572, 3.591, 16.559], [2.327, 2.232, 18.74], [0.007, 0.899, 18.741], [-0.0, 3.586, 18.766], [-2.337, 2.248, 18.738]]}, "structure_relaxed_in_r2scan": {"lattice_angstrom": [[4.659, 2.69, 0.0], [-4.659, 2.69, 0.0], [-0.005, -1.786, 36.008]], "species": ["Zn", "Zn", "Zn", "Zn", "Zn", "Zn", "Zn", "Zn", "Al", "Al", "Al", "N", "N", "N", "Al", "Al", "Al", "N", "N", "N", "Al", "Al", "Al", "N", "N", "N", "Al", "Al", "Al", "N", "N", "N", "Al", "Al", "Al", "N", "N", "N", "Al", "Al", "Al", "N", "N", "N", "Al", "Al", "Al", "N", "N", "N", "Al", "Al", "Al", "N", "N", "N", "Al", "Al", "Al", "N", "N", "N", "Zn", "Zn", "Zn", "Zn", "Zn", "Zn", "Zn", "Zn", "Zn", "Zn", "Zn", "Zn", "Zn", "Zn", "Zn"], "cartesian_positions_angstrom": [[1.548, 2.711, -15.097], [-0.797, 1.36, -15.008], [-0.771, 4.042, -15.02], [-3.105, 2.727, -15.005], [0.0, 0.012, -12.828], [-2.289, 4.071, -12.738], [-0.014, 2.657, -12.73], [-2.367, 1.404, -12.733], [-4.659, 2.688, -10.286], [1.554, 2.688, -10.263], [-1.554, 2.687, -10.279], [-1.554, 0.896, -9.663], [1.554, 0.896, -9.663], [-0.001, 3.583, -9.665], [-1.553, 0.896, -7.755], [-0.001, 3.585, -7.756], [1.554, 0.895, -7.755], [-0.0, -0.001, -7.173], [1.552, 2.689, -7.172], [-1.553, 2.689, -7.171], [-1.553, 2.689, -5.267], [-0.0, -0.001, -5.268], [1.553, 2.689, -5.268], [1.553, 0.896, -4.685], [-1.553, 0.896, -4.685], [0.0, 3.586, -4.685], [1.553, 0.897, -2.781], [-1.553, 0.897, -2.781], [0.0, 3.586, -2.781], [-1.553, 2.69, -2.193], [0.0, 0.0, -2.193], [1.553, 2.69, -2.193], [-1.553, 2.69, -0.294], [0.0, 0.0, -0.294], [1.553, 2.69, -0.294], [1.553, 0.897, 0.294], [-1.553, 0.897, 0.294], [0.0, 3.586, 0.294], [1.553, 0.897, 2.193], [-1.553, 0.897, 2.193], [0.0, 3.586, 2.193], [-1.553, 2.69, 2.781], [0.0, 0.0, 2.781], [1.553, 2.69, 2.781], [-1.553, 2.687, 4.684], [0.001, -0.002, 4.684], [1.554, 2.687, 4.684], [1.553, 0.894, 5.269], [-1.552, 0.894, 5.269], [0.0, 3.584, 5.265], [0.001, 3.582, 7.168], [-1.552, 0.892, 7.174], [1.554, 0.892, 7.175], [0.001, 5.372, 7.756], [-1.549, 2.686, 7.755], [1.551, 2.687, 7.754], [0.002, 5.372, 9.664], [-1.552, 2.685, 9.662], [1.554, 2.684, 9.661], [-3.104, 3.58, 10.206], [-1.552, 0.891, 10.209], [0.002, 3.579, 10.239], [-3.116, 3.611, 12.159], [3.111, 3.594, 12.157], [0.011, 3.542, 12.185], [2.316, 2.28, 14.163], [-0.012, 0.922, 14.165], [-2.317, 2.269, 14.156], [-0.009, 3.634, 14.54], [1.541, 0.924, 16.417], [3.86, 2.298, 16.542], [-0.802, 2.244, 16.525], [1.567, 3.611, 16.544], [2.326, 2.26, 18.743], [-0.004, 0.931, 18.751], [-0.009, 3.612, 18.748], [-2.347, 2.273, 18.734]]}}, {"contact_face": "(0001)", "contact_strains_percent": [2.3, 2.3], "area_angstrom2": 25.1, "formula": "Al27N27Zn23", "electron_barrier_eV": 2.95, "hole_barrier_eV": 2.66, "interface_energy_J_per_m2": 1.7, "rough_electron_barrier_at_the_opposite_face_eV": 2.01, "k_mesh": [6, 6, 1], "largest_force_eV_per_angstrom": 0.033, "relaxation_settled": true, "thickest_mixed_layer_angstrom": 0.0, "contact_atoms": 23, "contact_atoms_over_3.6_angstrom_from_the_semiconductors": 16, "structure_from_the_learned_potential": {"lattice_angstrom": [[4.659, 2.69, 0.0], [-4.659, 2.69, 0.0], [-0.985, 0.065, 35.94]], "species": ["Zn", "Zn", "Zn", "Zn", "Zn", "Zn", "Zn", "Zn", "Al", "Al", "Al", "N", "N", "N", "Al", "Al", "Al", "N", "N", "N", "Al", "Al", "Al", "N", "N", "N", "Al", "Al", "Al", "N", "N", "N", "Al", "Al", "Al", "N", "N", "N", "Al", "Al", "Al", "N", "N", "N", "Al", "Al", "Al", "N", "N", "N", "Al", "Al", "Al", "N", "N", "N", "Al", "Al", "Al", "N", "N", "N", "Zn", "Zn", "Zn", "Zn", "Zn", "Zn", "Zn", "Zn", "Zn", "Zn", "Zn", "Zn", "Zn", "Zn", "Zn"], "cartesian_positions_angstrom": [[-0.791, 1.355, -15.024], [-3.091, 2.706, -15.005], [-0.774, 4.025, -14.999], [1.55, 2.7, -14.987], [-0.002, 5.394, -12.888], [-2.377, 1.397, -12.706], [-0.024, 2.643, -12.704], [-2.276, 4.063, -12.689], [4.66, 2.688, -10.254], [1.555, 2.689, -10.242], [-1.552, 2.689, -10.241], [1.553, 0.894, -9.666], [0.001, 3.586, -9.666], [3.109, 3.585, -9.666], [1.552, 0.896, -7.735], [0.0, 3.587, -7.735], [-1.552, 0.896, -7.736], [0.001, -0.0, -7.18], [-1.552, 2.689, -7.181], [1.554, 2.689, -7.181], [-1.552, 2.69, -5.261], [0.001, -0.0, -5.26], [1.554, 2.69, -5.261], [1.553, 0.896, -4.692], [-1.553, 0.896, -4.692], [0.0, 3.586, -4.692], [1.553, 0.897, -2.781], [-1.553, 0.897, -2.781], [0.0, 3.586, -2.781], [-1.553, 2.69, -2.193], [0.0, 0.0, -2.193], [1.553, 2.69, -2.193], [-1.553, 2.69, -0.294], [0.0, 0.0, -0.294], [1.553, 2.69, -0.294], [1.553, 0.897, 0.294], [-1.553, 0.897, 0.294], [0.0, 3.586, 0.294], [1.553, 0.897, 2.193], [-1.553, 0.897, 2.193], [0.0, 3.586, 2.193], [-1.553, 2.69, 2.781], [0.0, 0.0, 2.781], [1.553, 2.69, 2.781], [-1.552, 2.691, 4.678], [0.0, 0.001, 4.678], [1.554, 2.691, 4.677], [1.552, 0.898, 5.276], [-1.554, 0.897, 5.277], [0.001, 3.587, 5.279], [1.552, 0.899, 7.166], [3.105, 3.587, 7.168], [0.002, 3.589, 7.171], [-1.554, 2.692, 7.769], [-0.0, 0.004, 7.776], [1.554, 2.689, 7.781], [-1.552, 2.692, 9.649], [-0.001, 0.007, 9.661], [1.556, 2.687, 9.67], [-0.002, 3.59, 10.235], [-3.104, 3.582, 10.26], [-1.554, 0.903, 10.249], [-0.01, 3.635, 12.16], [-3.056, 3.434, 12.193], [-1.603, 1.009, 12.185], [1.384, 4.119, 14.16], [-1.016, 2.717, 14.216], [3.737, 2.661, 14.298], [1.329, 1.483, 14.462], [-1.769, 1.43, 16.447], [-4.098, 2.744, 16.526], [0.567, 2.769, 16.545], [-1.746, 4.107, 16.541], [-0.981, 2.76, 18.718], [1.345, 1.412, 18.746], [1.352, 4.101, 18.707], [3.673, 2.768, 18.723]]}, "structure_relaxed_in_r2scan": {"lattice_angstrom": [[4.659, 2.69, 0.0], [-4.659, 2.69, 0.0], [-0.915, 0.017, 35.995]], "species": ["Zn", "Zn", "Zn", "Zn", "Zn", "Zn", "Zn", "Zn", "Al", "Al", "Al", "N", "N", "N", "Al", "Al", "Al", "N", "N", "N", "Al", "Al", "Al", "N", "N", "N", "Al", "Al", "Al", "N", "N", "N", "Al", "Al", "Al", "N", "N", "N", "Al", "Al", "Al", "N", "N", "N", "Al", "Al", "Al", "N", "N", "N", "Al", "Al", "Al", "N", "N", "N", "Al", "Al", "Al", "N", "N", "N", "Zn", "Zn", "Zn", "Zn", "Zn", "Zn", "Zn", "Zn", "Zn", "Zn", "Zn", "Zn", "Zn", "Zn", "Zn"], "cartesian_positions_angstrom": [[-0.812, 1.374, -15.033], [-3.123, 2.75, -15.01], [-0.797, 4.062, -15.01], [1.522, 2.734, -15.077], [-0.013, 5.409, -12.839], [-2.382, 1.418, -12.734], [-0.04, 2.678, -12.727], [-2.313, 4.092, -12.727], [4.662, 2.686, -10.286], [1.557, 2.687, -10.264], [-1.552, 2.686, -10.279], [1.557, 0.893, -9.663], [0.002, 3.582, -9.665], [3.108, 3.584, -9.663], [1.556, 0.893, -7.755], [0.002, 3.583, -7.756], [-1.55, 0.894, -7.756], [0.002, -0.003, -7.173], [-1.55, 2.687, -7.172], [1.555, 2.687, -7.173], [-1.552, 2.688, -5.268], [0.001, -0.002, -5.268], [1.554, 2.688, -5.268], [1.554, 0.895, -4.685], [-1.552, 0.895, -4.685], [0.001, 3.585, -4.685], [1.553, 0.897, -2.781], [-1.553, 0.897, -2.781], [0.0, 3.586, -2.781], [-1.553, 2.69, -2.193], [0.0, 0.0, -2.193], [1.553, 2.69, -2.193], [-1.553, 2.69, -0.294], [0.0, 0.0, -0.294], [1.553, 2.69, -0.294], [1.553, 0.897, 0.294], [-1.553, 0.897, 0.294], [0.0, 3.586, 0.294], [1.553, 0.897, 2.193], [-1.553, 0.897, 2.193], [0.0, 3.586, 2.193], [-1.553, 2.69, 2.781], [0.0, 0.0, 2.781], [1.553, 2.69, 2.781], [-1.555, 2.692, 4.685], [-0.003, 0.002, 4.685], [1.55, 2.693, 4.683], [1.55, 0.9, 5.264], [-1.557, 0.898, 5.269], [-0.002, 3.589, 5.269], [1.547, 0.904, 7.165], [3.098, 3.589, 7.175], [-0.002, 3.591, 7.176], [-1.562, 2.697, 7.746], [-0.002, 0.008, 7.751], [1.547, 2.689, 7.765], [-1.562, 2.7, 9.648], [-0.005, 0.013, 9.656], [1.546, 2.689, 9.681], [-0.012, 3.598, 10.2], [-3.111, 3.585, 10.251], [-1.558, 0.909, 10.204], [-0.052, 3.722, 12.139], [-3.036, 3.291, 12.199], [-1.586, 1.04, 12.15], [1.419, 4.05, 14.124], [-0.989, 2.675, 14.165], [3.782, 2.631, 14.213], [1.366, 1.461, 14.448], [-1.735, 1.406, 16.411], [-4.066, 2.709, 16.488], [0.6, 2.743, 16.53], [-1.711, 4.085, 16.524], [-0.948, 2.745, 18.735], [1.379, 1.388, 18.747], [1.39, 4.094, 18.715], [3.701, 2.758, 18.71]]}}], "notes_on_the_results": {"notes": ["in cell 2 the thin contact has sheared, changed its structure or lost its order, as most atoms in its middle have left its crystal's sites, and the interface energy includes what that gained", "the learned potential has this contact's own cell up to 12% from r²SCAN's, so its choice of cells, and the strain energy that the interface energy rests on, are less sure"]}, "run_times": ["structure search with the learned potential PET-MAD, 3 runs (77 to 177 atoms): 333 to 921 s each on 16 vCPUs (AMD EPYC, Intel Xeon).", "r²SCAN relaxation in our DFT code, 3 runs (77 to 177 atoms): 105 to 229 s each on 16 vCPUs (AMD EPYC, Intel Xeon).", "r²SCAN single point in our DFT code (177 atoms): 837 s on 16 vCPUs (AMD EPYC).", "r²SCAN single point in our DFT code, 2 runs (77 atoms): 53 to 77 s each on 16 vCPUs (AMD EPYC, Intel Xeon)."]}